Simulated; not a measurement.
{"step": "SiH2Cl2* → SiH2Cl* + Cl*", "covered_by": "Si*, 14 in the cell, or 13.4 a nm²", "face": "δ-Ni₂Si(100)", "about": "Part of a network of reactions for the thermal atomic layer deposition of Ni2Si on itself. The slab was cut from the crystal at rev-vdW-DF2's lattice (a = 5.016, b = 3.715, c = 7.040 Å), and is 6.9 Å thick, with its lowest 44% of atoms held and Ni outermost. In rev-vdW-DF2 it had the lowest surface energy, by only 1 to 3%, of 57 endings of 9 low-index faces that aren't polar, each in its smallest cell, at chemical potentials midway between those of the film's equilibria with its two neighbouring solids. In rev-vdW-DF2's tests of this slab with Cl, CO and an adatom, a finer k-mesh than the energies' moved an energy of adsorption by up to 0.007 eV (0.5%), a wider cell (where the site was the same) by 0.009 eV (0.7%), and more held layers by 0.07 eV (5.0%), where the percentages are of those energies' mean size. The film is taken to be this form of the crystal, though it may grow in another, or be amorphous.", "method": "Plane-wave PAW DFT in our DFT code. rev-vdW-DF2 made the structures and vibrations, from starts that learned potentials proposed, and r²SCAN+rVV10, optB88-vdW and RPBE are single points on those structures. optB88-vdW is close kin to rev-vdW-DF2, so their agreement shows little. RPBE has no dispersion, so it binds large fragments too weakly, to the slab and to each other. A star marks what is adsorbed. Energies are electronic, with no zero-point energy unless they say so. PET-MAD ran with D3 dispersion. The slab is Ni48Si24, with its lowest 32 atoms held, in a cell of 1.05 nm² by 27.5 Å, with a dipole correction. Its k-mesh is 2×2 shifted for structures and 3×3 for energies, which are extrapolated from a Gaussian smearing of 0.2 eV. Each energy had a search for lower electronic states. rev-vdW-DF2's also tested for a magnet, and the other methods have spin only where it found one. In a bond or a structure the slab's atoms are marked (s) and the layer's (l), and z is from the slab's highest atom under the layer alone. Atoms count as bonded within 1.22 times the sum of their covalent radii plus 0.1 Å, and hollows of different stacking aren't told apart. Wavenumbers are with the slab held still, so by the reduced mass the stretch of a bond to one of its atoms is too low, by up to about half where that atom is much the lighter. The layer is held still too, so the stretch of a heavy atom's bond to one of its light atoms can be several times too low. The layer serves as the surface. Its atoms stay near their places in the lowest arrangement found in which all touch the slab, and none of the slab's moves by over about 1.8 Å. Each energy is taken against that layer alone. Whatever the equation names is added to the whole layer. Whether such a layer would form, or last at a process's temperature, isn't tested here. Each reactant and product is at its lowest found, in a cell of its own with the whole layer. But SiH2Cl2* was sought by landing the free molecule, so a lower form may lie behind a barrier. A path may pass through such a form, and the values still count from the given one.", "the_layer_alone_in_rev-vdW-DF2": {"copies_by_their_bonds": {"Si to 2 Ni": 4, "Si to 3 Ni and 2 Si": 4, "Si to 2 Ni and 1 Si": 2, "Si to 3 Ni and 1 Si": 2, "Si to 1 Ni": 2}, "contacts_of_bonding_length_between_copies": {"Si–Si": 18}}, "search": "The learned potential PET-MAD began 18 scans and 40 guesses with the bonds half made, and refined the lowest. DFT tried 2 of its lowest paths, and a lower one may exist. Moves between sites are taken to be faster than the step.", "known_errors": ["Against 15 barriers of small molecules on Ru, Rh, Ir and NiAl, derived from measurements (three are those of functionals that match molecular beams, one of them RPBE), the mean absolute error was 0.41 eV (46% of the mean size) in rev-vdW-DF2, 0.50 (55%) in r²SCAN+rVV10, 0.35 (39%) in optB88-vdW and 0.16 (18%) in RPBE. On average rev-vdW-DF2 put the 7 from the gas 0.56 eV (77%) too low, the 5 splittings on the surface 0.29 eV (31%) too low and the 3 recombinations 0.28 eV (22%) too high. In rev-vdW-DF2, 29 differences between them of over 0.2 eV (0.87 on average) were 58% off, and 86% had the right sign. So rev-vdW-DF2 missed our pass mark (0.2 eV and 25%, with differences under 50% off and 85% right in sign). RPBE met it. Trends between faces are barely tested. No measured case had a halogen, a precursor or a large ligand, or was on Mo or a silicide.", "That check is of clean faces. Among spectators only two values were checked, water's binding among O on Ru and CO's barrier to burning among O on Rh (with 0.44 of a layer, against the measured 0.5), and the mean absolute error was 0.18 eV (20% of the mean size) in rev-vdW-DF2, 0.33 (37%) in r²SCAN+rVV10, 0.18 (21%) in optB88-vdW and 0.27 (30%) in RPBE. These are too few for a pass.", "A lower arrangement may exist. A fragment that is no step's reactant has seldom had such a start.", "Of 161 random states and tops on covered faces, a search twice as long from another seed found one lower by over 0.1 eV for 29 (18%), by 1.12 eV at most, and only a higher one for 25. It found one for 1 of the 2 that had none.", "In 14 random cases with no spin in the narrower cells, VASP's r²SCAN+rVV10 gave the saddles' heights over their two ends within 0.008 eV of this program's on average (1.0% of their mean size), and 0.04 eV at worst."], "outcome": "The top is a saddle that was converged on DFT's forces, with a negative curvature along its mode. DFT relaxations from its two sides gave the structures before and after it. Those could stop at 0.05 eV/Å, so either may be a shelf and no true minimum.", "top_above_the_reactants_eV": {"covered": {"rev-vdW-DF2": 0.39, "r²SCAN+rVV10": 0.34, "optB88-vdW": 0.44, "RPBE": 0.44, "range": "0.10 eV, 25% of their mean size (0.10 eV without RPBE)"}, "clean": {"rev-vdW-DF2": 0.57, "r²SCAN+rVV10": 0.66, "optB88-vdW": 0.6, "RPBE": 0.69}}, "top_above_the_free_molecule_eV": {"covered": {"rev-vdW-DF2": -0.04, "r²SCAN+rVV10": -0.1, "optB88-vdW": -0.07, "RPBE": 0.69, "range": "0.79 eV, 351% of their mean size (0.06 eV without RPBE)", "signs": "differ, but only by RPBE's"}, "clean": {"rev-vdW-DF2": -1.28, "r²SCAN+rVV10": -1.49, "optB88-vdW": -1.13, "RPBE": -0.33}}, "top_above_the_products_eV": {"covered": {"rev-vdW-DF2": 1.76, "r²SCAN+rVV10": 2.2, "optB88-vdW": 1.71, "RPBE": 1.76, "range": "0.49 eV, 26% of their mean size (0.49 eV without RPBE)"}, "clean": {"rev-vdW-DF2": 1.12, "r²SCAN+rVV10": 1.32, "optB88-vdW": 1.05, "RPBE": 1.06}}, "reaction_energy_eV": {"covered": {"rev-vdW-DF2": -1.37, "r²SCAN+rVV10": -1.86, "optB88-vdW": -1.27, "RPBE": -1.33, "range": "0.59 eV, 40% of their mean size (0.59 eV without RPBE)", "signs": "agree"}, "clean": {"rev-vdW-DF2": -0.55, "r²SCAN+rVV10": -0.66, "optB88-vdW": -0.45, "RPBE": -0.37}}, "rise_of_the_top_from_the_clean_face_eV": {"rev-vdW-DF2": 1.24, "r²SCAN+rVV10": 1.4, "optB88-vdW": 1.06, "RPBE": 1.02, "range": "0.38 eV, 32% of their mean size (0.34 eV without RPBE)", "signs": "agree"}, "rates": {"about": "By transition-state theory, at kT/h over the highest in free energy of the top and the two sides, with no tunnelling, diffusion or count of equivalent paths. Where two fragments meet, a constant is per site, and is to be multiplied by both coverages. The adsorbate's atoms vibrate harmonically on a rigid slab, with imaginary modes and those under 50 cm⁻¹ raised to that, which understates the entropy of what is loosely bound. They leave out the layer's own vibrations and the entropy of its arrangements.", "°C": [200, 300, 400], "forward": {"rev-vdW-DF2_zero_point_change_to_the_top_eV": -0.02, "rev-vdW-DF2_prefactor_over_the_top_at_300_°C_per_s": "8.9e+11", "log10_rate_constant_per_s": {"rev-vdW-DF2": [7.9, 8.7, 9.2], "r²SCAN+rVV10": [8.6, 9.2, 9.6], "optB88-vdW": [7.4, 8.2, 8.8], "RPBE": [7.5, 8.3, 8.8], "range": [1.2, 1.0, 0.8], "range_without_RPBE": [1.2, 1.0, 0.8]}}, "backward": {"rev-vdW-DF2_zero_point_change_to_the_top_eV": 0.0, "rev-vdW-DF2_prefactor_over_the_top_at_300_°C_per_s": "4.4e+12", "log10_rate_constant_per_s": {"rev-vdW-DF2": [-6.1, -2.8, -0.5], "r²SCAN+rVV10": [-10.7, -6.6, -3.8], "optB88-vdW": [-5.6, -2.4, -0.2], "RPBE": [-6.1, -2.8, -0.5], "range": [5.1, 4.2, 3.6], "range_without_RPBE": [5.1, 4.2, 3.6]}}, "from_the_gas": {"about": "Of an ideal gas that is trapped at every collision, and then either leaves or takes this step, on 15 sites a nm².", "collisions_per_site_and_s_at_10_Pa": [8000.0, 7300.0, 6700.0], "log10_chance_per_collision": {"rev-vdW-DF2": [-3.7, -3.6, -3.5], "r²SCAN+rVV10": [-3.1, -3.1, -3.1], "optB88-vdW": [-3.4, -3.3, -3.3], "RPBE": [-11.4, -10.0, -8.9], "range": [8.3, 6.9, 5.8], "range_without_RPBE": [0.6, 0.5, 0.4]}}}, "in_rev-vdW-DF2": {"apart": {"SiH2Cl2*": "no bond to the slab", "Cl*": "Cl to 1 Si", "SiH2Cl*": "Si to 1 Si"}, "along_the_path": {"before": {"eV_against_the_top_on_the_structures_mesh": -0.29, "parting_Si2–Cl5_Å": 2.07, "bonded": "no bond to the slab"}, "top": {"eV_against_the_top_on_the_structures_mesh": 0.0, "parting_Si2–Cl5_Å": 2.17, "bonded": "Si to 1 Si"}, "after": {"eV_against_the_top_on_the_structures_mesh": -1.05, "parting_Si2–Cl5_Å": 3.1, "bonded": "Si to 1 Si; Cl to 1 Si"}}, "at_the_top": {"bonds_to_the_slab_Å": {"Si2–Si(l)": [2.67]}, "own_bonds_Å": {"Cl1–Si2": 2.14, "Si2–H3": 1.49, "Si2–H4": 1.49, "Si2–Cl5": 2.17}, "bader_charge_e": -0.25, "bader_charges_e": {"Cl1": -0.73, "Si2": 2.49, "H3": -0.64, "H4": -0.64, "Cl5": -0.73}, "work_function_eV": {"the_layer_alone": 4.92, "with_it": 5.34}, "wavenumbers_cm-1": "81i 19 40 45 101 110 160 364 446 525 647 902 925 2106 2144", "structure_Å": "Cl1 0.00 0.00 4.32; Si2 0.83 1.96 4.12; H3 0.96 2.20 5.58; H4 -0.17 2.95 3.61; Cl5 2.84 2.62 3.69; Si(l) 1.07 1.11 1.60"}}, "notes": ["SiH2Cl2* is bound differently on the clean face (Si to 2 Ni; H to 1 Ni (×2)), so the two faces' values are of unlike states.", "SiH2Cl2* is taken as it lands from the gas, with no full bond from its Si to the slab. A form with one may be much lower, and may be the one in which it lands on another face.", "In RPBE the reactant lies above the free molecule at this structure, so barriers and rates from that state mean little there."], "doubts": ["Some of these results are doubtful; see the notes after them."], "notes_on_the_results": {"doubts": ["On PET-MAD 42 of 112 starts of SiH2Cl2* on the clean face broke up, so it may split as it lands. Its state is only the lowest that stayed whole.", "Cl* moves an atom of the slab or the layer by 0.79 Å, so it doesn't simply lie on the face as that was cut.", "SiH2Cl* moves an atom of the slab or the layer by 0.82 Å, so it doesn't simply lie on the face as that was cut.", "The top moves an atom of the slab or the layer by 0.91 Å, so it doesn't simply lie on the face as that was cut."]}, "run_times": ["a search for a fragment's layers with the learned potential PET-MAD (97 atoms): 3,870 s on 16 vCPUs (AMD EPYC).", "anneals by molecular dynamics, and relaxations with a learned potential, and not DFT (86 atoms): 100 s on one shared H100.", "relaxations with a learned potential, and not DFT (86 atoms): 1 s on one shared H100.", "rev-vdW-DF2 relaxation of a slab in our DFT code, 5 runs (86 atoms): 56 to 94 s each on 16 vCPUs (AMD EPYC, Intel Xeon).", "rev-vdW-DF2 single point on a slab in our DFT code, with a search for lower electronic states, 4 runs (86 to 91 atoms): 29 to 556 s each on 16 vCPUs (AMD EPYC, Intel Xeon).", "a search for a fragment's poses with the learned potential PET-MAD (91 atoms): 782 s on 16 vCPUs (Intel Xeon).", "a search for a step's saddles with the learned potential PET-MAD (91 atoms): 2,323 s on 16 vCPUs (AMD EPYC).", "rev-vdW-DF2 search for a saddle and its ends in our DFT code, with the learned potential PET-MAD choosing the steps (91 atoms): 2,197 s on 16 vCPUs (Intel Xeon).", "r²SCAN+rVV10 single point on a slab in our DFT code, with a search for lower electronic states, 2 runs (86 to 91 atoms): 207 to 289 s each on 16 vCPUs (AMD EPYC, Intel Xeon).", "optB88-vdW single point on a slab in our DFT code, with a search for lower electronic states, 2 runs (86 to 91 atoms): 43 to 109 s each on 16 vCPUs (AMD EPYC, Intel Xeon).", "RPBE single point on a slab in our DFT code, with a search for lower electronic states, 2 runs (86 to 91 atoms): 68 to 106 s each on 16 vCPUs (Intel Xeon).", "rev-vdW-DF2 force constants of an adsorbate by finite differences in our DFT code (91 atoms): 572 s on 16 vCPUs (Intel Xeon)."]}